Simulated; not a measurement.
{"formula": "BP", "space_group": "F-43m", "property": "a dopant's or impurity's charge states, levels and formation energy", "of": {"defect": "Be on B's site"}, "series": ["Guests on B's site in BP (F-43m)", "Be on B's site in different crystals"], "results": {"r²SCAN": {"method": {"name": "r²SCAN supercell at one k-point, searched from several starting structures in PBEsol, corrected for its size, and set against HSE06's band edges, with the energies of the states that are stable or nearly so from a larger supercell of 128 atoms at four k-points", "program": "VASP 6.6.1 for the supercells and the alignment of the band edges, and our DFT code for the host's permittivities, gap in HSE06 and competing phases, with our own scripts for the search, the relaxations and the size correction", "known_error": "As it's run here, 23 levels of single acceptors were 0.20 eV from measured ones on average, or 48% of their mean depth, and mostly too deep. It gave no value for 1 more, which may be the harder ones. The tests of the method as it's run here weren't blind: the calculation, and our rules for which values count, were refined after results on those cases had been seen, though nothing was fitted to them. With earlier builds and no larger supercell, a blind test missed our pass mark on 15 acceptors, whose depths were 0.20 eV from measured ones on average (75% of the mean depth), and mostly too large. Formation energies were checked only for 8 interstitial 3d metals in Si, and were 0.43 eV (16%) from measured ones on average, and mostly too low.", "formation_energies": "They are VASP's, all lowered by 0.04 eV, which is our DFT code's difference from it on single points at a charge of −1, each with its own elements. That is because VASP's PAW files here are lighter."}, "values": {"host_band_gap_in_HSE06_eV": 1.96, "stable_charges": [0, -1], "transition_levels": [{"charges": "0/-1", "above_valence_band_eV": 0.21, "below_conduction_band_eV": 1.75, "kind": "probably a shallow acceptor"}], "formation_energy_with_fermi_level_at_valence_band_top_eV": {"0": 1.54, "-1": 1.75}, "formation_energy_with_fermi_level_in_mid_gap_eV": 0.77, "growth_for_these_energies": {"favours_the_defect": "most", "chemical_potentials_from_elements_at_0_K_eV": {"Be": -0.23, "B": -0.48}, "in_equilibrium_with": ["solid Be₃P₂ (structure by analogy)", "solid BeP₂ from the Materials Project"]}, "unpaired_electrons": {"0": 1, "-1": 0}}, "bader_charges": {"method": "Bader's partition of r²SCAN's density in our DFT code, on VASP's structures and spins, in units of e. They are usually much smaller than formal charges.", "by_the_cell's_charge": {"0": {"guest": 1.57, "atom_that_it_replaces": 0.68, "nearest_neighbours": [{"element": "P", "count": 4, "mean_charge": -0.88, "in_the_perfect_crystal": -0.68}]}, "−1": {"guest": 1.57, "atom_that_it_replaces": 0.68, "nearest_neighbours": [{"element": "P", "count": 4, "mean_charge": -0.89, "in_the_perfect_crystal": -0.68}]}}}, "second_code": {"method": "Our DFT code repeated the stable states in r²SCAN as single points on VASP's structures and spins, with its own PAW files and its own energies of the elements. It then searched each for a lower electronic state, with the spin free and the atoms held. The structures, the band edges, any change in a larger supercell and any hydrogen-like estimate are taken from the first calculation, so those aren't checked.", "levels_above_valence_band": {"(0/−1)": {"VASP_eV": 0.21, "dft_eV": 0.2, "difference_as_percent_of_the_gap": -0.6}}, "formation_energy_from_the_elements_in_mid_gap": {"VASP_eV": 1.06, "dft_eV": 1.02, "difference_as_percent": -4.2}, "search_by_charge": {"0": "It found no state more than 0.05 eV lower.", "−1": "It found no state more than 0.05 eV lower."}}}, "HSE06": {"method": {"name": "HSE06 supercell at one k-point, with the atoms relaxed from where r²SCAN left them after a search in PBEsol, and corrected for its size, with r²SCAN's changes of energy in a larger supercell of 128 atoms at four k-points", "program": "Our DFT code, after the semilocal runs in VASP 6.6.1, with our own scripts for the search, the relaxations and the size correction", "known_error": "As it's run here, 22 levels of single acceptors were 0.12 eV from measured ones on average, or 29% of their mean depth. It gave no value for 2 more, which may be the harder ones. The tests of the method as it's run here weren't blind: the calculation, and our rules for which values count, were refined after results on those cases had been seen, though nothing was fitted to them."}, "values": {"stable_charges": null, "transition_levels": null}}, "DD-RSH-CAM": {"method": {"name": "DD-RSH-CAM supercell at one k-point, with the atoms relaxed from where r²SCAN left them after a search in PBEsol, and corrected for its size, with r²SCAN's changes of energy in a larger supercell of 128 atoms at four k-points", "program": "Our DFT code, after the semilocal runs in VASP 6.6.1, with our own scripts for the search, the relaxations and the size correction", "known_error": "As it's run here, 20 levels of single acceptors were 0.53 eV from measured ones on average, or 122% of their mean depth, and mostly too deep. We count that as a miss. It gave no value for 4 more, which may be the harder ones. The tests of the method as it's run here weren't blind: the calculation, and our rules for which values count, were refined after results on those cases had been seen, though nothing was fitted to them."}, "values": {"stable_charges": null, "transition_levels": null}}}, "agreement": "This defect has settled charges or levels only in r²SCAN, so no other functional confirms them.", "formation_energy_from_the_elements_in_mid_gap": {"about": "The guest comes from its element at 0 K, and any atom that it replaces returns to its own, so no compound limits their chemical potentials. The Fermi level is in the middle of HSE06's gap, and each method has its own lowest charge there. The elements have r²SCAN's structures and magnetic orders in each method, but for weak moments and moves worth under 0.05 eV, and any change that r²SCAN found in a larger supercell is added in each. Unless it's noted otherwise, the r²SCAN and rev-vdW-DF2 values are VASP's, shifted by our DFT code's difference from it on single points in r²SCAN. The HSE06 value comes from the same code and supercells as its levels, with no dispersion forces. The rev-vdW-DF2 value comes from single points in VASP on r²SCAN's structures and spins, at each charge within 0.5 eV of the lowest in r²SCAN. HSE06's and rev-vdW-DF2's formation energies haven't been checked against measurements.", "r²SCAN": {"program": "VASP, shifted towards our DFT code", "charge": -1, "energy_eV": 1.02}, "HSE06": {"no_value": "It isn't settled in this method."}, "rev-vdW-DF2": {"program": "VASP, shifted towards our DFT code", "charge": -1, "energy_eV": 0.82}, "agreement": {"on_the_sign": "they agree", "spread_eV": 0.2, "spread_as_percent_of_the_mean_size": 22}}, "explaining_quantities": {"about": "These are for the first supercell, and the charges that came out stable, except those whose energy is only an estimate. Each functional relaxes from the last one's structure, and stops once it's predicted to gain under 8 meV more (16 in r²SCAN, after its first step), so distances may be a few hundredths of an Å off its own minimum, or still the last one's. One k-point can split bonds that should be equal, by as much as 6% for a soft centre in a narrow gap, and so a splitting of that size doesn't show a real distortion. A guest's move off its site may be false too. Orbitals are Kohn–Sham ones at the supercell's one k-point, which misses the band edges, and count from that functional's own valence-band top with no correction for the cell's charge, so they aren't transition levels. The nearest atoms needn't all be bonded.", "host_band_edges_on_r²SCAN's_structure_with_the_mean_potentials_aligned": {"r²SCAN": {"valence_band_top_eV": 0.0, "conduction_band_bottom_eV": 1.44}, "HSE06": {"valence_band_top_eV": -0.38, "conduction_band_bottom_eV": 1.58}}, "host_static_permittivity_in_r²SCAN_principal_values": [8.8, 8.8, 8.8], "r²SCAN": {"moments_and_shares": "within VASP's atomic spheres", "nearest_atoms_of_the_replaced_atom_Å": {"P": [1.96, 1.96, 1.97, 1.97]}, "by_charge": {"0": {"no_atom_moved_in_this_functional": true, "nearest_atoms_Å": {"P": [2.02, 2.02, 2.04, 2.04]}, "guest_off_its_site_Å": 0.01, "largest_move_of_a_host_atom_Å": 0.08, "the_cell's_moment_μB": 1, "moment_on_the_guest_μB": 0.04, "highest_filled_orbital": {"eV": -0.05, "percent_on_the_guest": 5}, "lowest_empty_orbital": {"eV": 0.13, "percent_on_the_guest": 6}}, "-1": {"no_atom_moved_in_this_functional": true, "nearest_atoms_Å": {"P": [2.01, 2.01, 2.03, 2.03]}, "guest_off_its_site_Å": 0.01, "largest_move_of_a_host_atom_Å": 0.06, "the_cell's_moment_μB": 0, "highest_filled_orbital": {"eV": -0.05, "percent_on_the_guest": 6}, "lowest_empty_orbital": {"eV": 2.09, "percent_on_the_guest": 1}}}}, "HSE06": {"moments_and_shares": "Hirshfeld's and Voronoi's, in our DFT code", "nearest_atoms_of_the_replaced_atom_Å": {"P": [1.96, 1.96, 1.97, 1.97]}, "by_charge": {"+1": {"is_settled": false, "nearest_atoms_Å": {"P": [2.01, 2.01, 2.08, 2.08]}, "guest_off_its_site_Å": 0.03, "largest_move_of_a_host_atom_Å": 0.11, "the_cell's_moment_μB": 0, "highest_filled_orbital": {"eV": -0.81, "percent_on_the_guest": 12}, "lowest_empty_orbital": {"eV": 0.43, "percent_on_the_guest": 6}}, "0": {"is_settled": false, "no_atom_moved_in_this_functional": true, "nearest_atoms_Å": {"P": [2.02, 2.02, 2.04, 2.04]}, "guest_off_its_site_Å": 0.01, "largest_move_of_a_host_atom_Å": 0.08, "the_cell's_moment_μB": 1, "moment_on_the_guest_μB": 0.04, "highest_filled_orbital": {"eV": -0.13, "percent_on_the_guest": 4}, "lowest_empty_orbital": {"eV": 0.39, "percent_on_the_guest": 6}}, "-1": {"is_settled": false, "no_atom_moved_in_this_functional": true, "nearest_atoms_Å": {"P": [2.01, 2.01, 2.03, 2.03]}, "guest_off_its_site_Å": 0.01, "largest_move_of_a_host_atom_Å": 0.06, "the_cell's_moment_μB": 0, "highest_filled_orbital": {"eV": -0.14, "percent_on_the_guest": 6}, "lowest_empty_orbital": {"eV": 2.62, "percent_on_the_guest": 1}}}}, "DD-RSH-CAM": {"moments_and_shares": "Hirshfeld's and Voronoi's, in our DFT code", "nearest_atoms_of_the_replaced_atom_Å": {"P": [1.96, 1.96, 1.97, 1.97]}, "by_charge": {"+1": {"is_settled": false, "no_atom_moved_in_this_functional": true, "nearest_atoms_Å": {"P": [2.01, 2.01, 2.07, 2.07]}, "guest_off_its_site_Å": 0.03, "largest_move_of_a_host_atom_Å": 0.1, "the_cell's_moment_μB": 0, "highest_filled_orbital": {"eV": -0.8, "percent_on_the_guest": 12}, "lowest_empty_orbital": {"eV": 0.58, "percent_on_the_guest": 5}}, "0": {"is_settled": false, "no_atom_moved_in_this_functional": true, "nearest_atoms_Å": {"P": [2.02, 2.02, 2.04, 2.04]}, "guest_off_its_site_Å": 0.01, "largest_move_of_a_host_atom_Å": 0.08, "the_cell's_moment_μB": 1, "moment_on_the_guest_μB": 0.04, "highest_filled_orbital": {"eV": -0.12, "percent_on_the_guest": 4}, "lowest_empty_orbital": {"eV": 0.55, "percent_on_the_guest": 6}}, "-1": {"is_settled": false, "no_atom_moved_in_this_functional": true, "nearest_atoms_Å": {"P": [2.01, 2.01, 2.03, 2.03]}, "guest_off_its_site_Å": 0.01, "largest_move_of_a_host_atom_Å": 0.06, "the_cell's_moment_μB": 0, "highest_filled_orbital": {"eV": -0.13, "percent_on_the_guest": 6}, "lowest_empty_orbital": {"eV": 2.6, "percent_on_the_guest": 1}}}}}, "structure": {"host": {"relaxed_in": "r²SCAN", "relaxed_by": "our DFT code", "cell": {"a": 4.536}, "sites": [["B", "4a", 0, 0, 0], ["P", "4c", 0.25, 0.25, 0.25]], "starting_structure": "a measured one from the Crystallography Open Database"}, "defect_in_r²SCAN": {"supercell_vectors_Å": [[-6.804, 0.0, 6.804], [0.0, 6.804, 6.804], [-6.804, 6.804, 0.0]], "the_16_nearest_atoms_from_the_guest_by_charge_Å": {"0": [["P", 1.17, -1.17, -1.16], ["P", -1.17, 1.17, -1.16], ["P", -1.17, -1.17, 1.19], ["P", 1.18, 1.17, 1.19], ["B", -2.27, -2.27, 0.0], ["B", -2.28, 2.27, -0.01], ["B", 2.27, -2.28, -0.01], ["B", 2.27, 2.27, 0.0], ["B", 0.01, -2.27, -2.28], ["B", -2.28, 0.01, -2.28], ["B", -0.01, 2.27, -2.28], ["B", 2.28, -0.01, -2.28], ["B", 0.01, 2.28, 2.28], ["B", 2.28, 0.01, 2.28], ["B", -0.01, -2.28, 2.28], ["B", -2.28, -0.01, 2.28]], "-1": [["P", 1.17, 1.17, 1.14], ["P", -1.17, -1.17, 1.14], ["P", 1.16, -1.16, -1.19], ["P", -1.16, 1.16, -1.19], ["B", 0.01, 2.28, 2.26], ["B", -0.01, -2.28, 2.26], ["B", 2.28, 0.01, 2.26], ["B", -2.28, -0.01, 2.27], ["B", -2.27, 2.27, -0.03], ["B", 2.27, -2.27, -0.03], ["B", 2.28, 2.28, 0.0], ["B", -2.28, -2.28, 0.0], ["B", -0.01, 2.27, -2.29], ["B", 0.01, -2.28, -2.29], ["B", -2.28, 0.01, -2.29], ["B", 2.28, -0.01, -2.29]]}}}, "notes": {"on all the methods": ["Charges from +1 to −1 were calculated, in a supercell of 54 atoms whose images lie 9.6 Å apart. There, at one mean-value k-point, away from Γ, VASP relaxed 20 defect structures with PBEsol, and then, with r²SCAN, the best at each charge that the defect held. A relaxation stops, often at its first step in the second functional, once it is predicted to gain under 4 meV more in the first or 8 meV in the second (16 after its first step), and that gain is counted. One that runs out of steps may have up to 50 meV left. The size correction (after Kumagai and Oba) uses a static permittivity of 8.8. Of the structures in PBEsol, 12 began from random distortions, at charges of +1, 0 and −1. Where PBEsol left other forms near the best there, the lowest few were relaxed in r²SCAN too. That stage found no clearly lower state that is counted.", "Every value leaves out spin–orbit coupling, which in r²SCAN hardly changes the host's gap.", "The host was relaxed with its symmetry kept. On a coarser k-mesh that both codes took, VASP's gap with the supercell's PAW files differs from our DFT code's in HSE06 by −0.009 eV (−0.5%), and in DD-RSH-CAM by +0.012 eV (+0.6%).", "DD-RSH-CAM's share of exact exchange comes from the electronic permittivity in r²SCAN, and wasn't made self-consistent. Fitted to the screening in the random-phase approximation on r²SCAN's bands, its inverse range is 1.42 Å⁻¹.", "The search can still miss a lower structure. In 91 settled defects of a random sample, twelve further random starting structures at each charge that they held lowered the least energy at some Fermi level by over 0.1 eV in 11, in r²SCAN's first supercell. The median of those falls was 0.4 eV (17% of the gap), and the largest 1.9 eV. Counting unstable charges too, 27 of 424 states fell by over 0.1 eV. This record's values include no such further random structures.", "To scale any error here, 0.1 eV is 5.1% of this crystal's gap in HSE06. The tests and other runs of ours that the methods' notes cite mostly used earlier builds of the programs."], "on r²SCAN": ["Aligned by the mean electrostatic potential, HSE06's valence-band top lies 0.38 eV below r²SCAN's, and its conduction-band bottom 0.14 eV above r²SCAN's, whose gap is 1.44 eV with the supercell's settings. Unless it is said below, a deep level stays put while those edges move, so its depth changes by that edge's shift.", "With r²SCAN, VASP also relaxed the states that are stable or nearly so in a larger supercell, of 128 atoms whose images lie 12.8 Å apart, and corrected them likewise. That changed their energies by −0.10 eV at +1, −0.05 eV at 0 and −0.06 eV at −1. In that cell they and the perfect crystal were last relaxed with four k-points in place of one, which by itself changed their energies by up to 0.01 eV, except that a state with a trapped or a widely spread carrier kept one, and takes that change from a state without it. The results include those changes, while the structures and the relaxation that follows a capture are the first cell's. Any other charge takes the change of the nearest one that was repeated. Counting from the valence-band top, the first cell alone gave (0/−1) at 0.22 eV.", "At a charge of 0 the hole has a wide orbital made of the band's own states, so that hole's energy is counted from the valence-band top, and moves with it from r²SCAN to HSE06.", "At a charge of −1, it has 4 P at 2.02 Å, where B had 4 P at 1.96 Å. At a charge of 0, with one unpaired electron and 34% of the atoms' spin on three P, one Be and two B, it has 4 P at 2.02 to 2.04 Å, where B had 4 P at 1.96 Å.", "The following capture's numbers are only for information, and aren't settled, since a carrier has a wide orbital, which so small a cell confines. At a charge of 0 the defect can capture an electron from the conduction-band bottom, which frees 1.75 eV. The atoms then move, by 0.3 amu^½ Å in mass-weighted distance, and give 0.07 eV to phonons, so the emission peaks at 1.68 eV. They relax too little within the cell for the phonons' energy to be told from noise, but by a classical estimate the band is 0.14 eV wide at half its height at 300 K. As it came, that energy is 95 meV, for a Huang–Rhys factor of 0.8, which is only for information. The two states' parabolas cross 9.8 eV up, which is the classical barrier to capture without light. Any error in HSE06's gap passes into these energies.", "With the Fermi level at the valence-band top, the formation energy is 1.61 eV at a charge of +1. By these runs that charge is never stable, and in a larger cell the defect may not keep it.", "With the Fermi level less than 0.21 eV below the conduction-band bottom its energy is below zero, so it would form until it had pushed the Fermi level back.", "The level (0/−1) is probably shallow, since nearly all of its depth is the correction for the cell's size.", "The chemical potentials rest on energies at 0 K in r²SCAN, by our DFT code, of the elements, the host and any competing phases, each relaxed within its symmetry and searched for lower magnetic states in small cells. Those phases were picked from lists of known and predicted crystals by earlier calculations and learned potentials' estimates, so one may have been missed. Unmeasured cells that seem to be only the host with a little of the guest weren't counted.", "Only the nearest neighbours are listed, so longer bonds may be left out."], "on HSE06": ["Our DFT code then relaxed the perfect cell and three of the defect's structures in HSE06, on the same lattice. The perfect cell's atoms hardly moved. The valence-band top is the perfect cell's highest level, moved by HSE06's step from its k-point to the true top, and the gap of 2.0 eV is HSE06's by our DFT code.", "At each structure's end our DFT code searched for a lower electronic state, with the net spin free. The atoms were held in that search, so it can miss a state that is lower only once they have moved. For the states that count it found none more than 0.03 eV lower.", "With r²SCAN, VASP also relaxed the states that are stable or nearly so in a larger supercell, of 128 atoms whose images lie 12.8 Å apart, and corrected them likewise. That changed their energies by −0.10 eV at +1, −0.05 eV at 0 and −0.06 eV at −1. In that cell they and the perfect crystal were last relaxed with four k-points in place of one, which by itself changed their energies by up to 0.01 eV, except that a state with a trapped or a widely spread carrier kept one, and takes that change from a state without it. HSE06 wasn't run in that cell, and its energies at those charges are given the same changes. Any other charge takes the change of the nearest one that was repeated.", "Its levels in HSE06 aren't settled, since at a charge of +1 and 0 a carrier has a wide orbital, which in so small a cell gains up to 0.2 eV too much by exchange with itself.", "Counting from the valence-band top, the study from r²SCAN's energies, in the same gap, has (0/−1) at 0.21 eV.", "These further numbers aren't settled. By HSE06's own states, at +1, 0 and −1, (+1/0) lies 0.04 eV above the valence-band top, and (0/−1) lies 0.29 eV above the valence-band top. The energy of so spread a hole depends on the cell. At its one k-point, the perfect crystal's highest filled level lies 0.38 eV below the valence-band top, and the hole gains up to 0.21 eV by exchange with itself."], "on DD-RSH-CAM": ["Our DFT code then relaxed the perfect cell and three of the defect's structures in DD-RSH-CAM, on the same lattice. The perfect cell's atoms hardly moved. The valence-band top is the perfect cell's highest level, moved by DD-RSH-CAM's step from its k-point to the true top, and the gap of 2.0 eV is DD-RSH-CAM's by our DFT code. DD-RSH-CAM's share of exact exchange falls from 100% at short range to 11% at long range, which is the inverse of the crystal's electronic permittivity, and is half way between at 0.3 Å.", "At each structure's end our DFT code searched for a lower electronic state, with the net spin free. The atoms were held in that search, so it can miss a state that is lower only once they have moved. For the states that count it found none more than 0.03 eV lower.", "With r²SCAN, VASP also relaxed the states that are stable or nearly so in a larger supercell, of 128 atoms whose images lie 12.8 Å apart, and corrected them likewise. That changed their energies by −0.10 eV at +1, −0.05 eV at 0 and −0.06 eV at −1. In that cell they and the perfect crystal were last relaxed with four k-points in place of one, which by itself changed their energies by up to 0.01 eV, except that a state with a trapped or a widely spread carrier kept one, and takes that change from a state without it. DD-RSH-CAM wasn't run in that cell, and its energies at those charges are given the same changes. Any other charge takes the change of the nearest one that was repeated.", "Its levels in DD-RSH-CAM aren't settled, since at a charge of +1 and 0 a carrier has a wide orbital, which in so small a cell gains up to 0.2 eV too much by exchange with itself.", "Counting from the valence-band top, the study from r²SCAN's energies, in HSE06's gap of 2.0 eV, has (0/−1) at 0.21 eV. That puts (0/−1) 1.75 eV below HSE06's conduction-band bottom.", "These further numbers aren't settled. By DD-RSH-CAM's own states, at +1, 0 and −1, (+1/0) lies 0.12 eV above the valence-band top, and (0/−1) lies 0.37 eV above the valence-band top. The energy of so spread a hole depends on the cell. At its one k-point, the perfect crystal's highest filled level lies 0.37 eV below the valence-band top, and the hole gains up to 0.25 eV by exchange with itself."]}, "run_times": ["HSE06 single point, with a search for lower states, in our DFT code (54 atoms): 39 s on 8 vCPUs (AMD EPYC).", "HSE06 relaxation, with a search for lower states, in our DFT code (54 atoms): 28 s on 8 vCPUs (AMD EPYC).", "HSE06 band edges of the host in our DFT code (2 atoms): 4 s on 16 vCPUs (AMD EPYC).", "HSE06 relaxation, with a search for lower states, in our DFT code, 3 runs (54 atoms): 9 to 12 s each on one H200.", "DD-RSH-CAM single point, with a search for lower states, in our DFT code (54 atoms): 41 s on 8 vCPUs (AMD EPYC).", "DD-RSH-CAM relaxation, with a search for lower states, in our DFT code (54 atoms): 19 s on 8 vCPUs (AMD EPYC).", "DD-RSH-CAM band edges of the host in our DFT code (2 atoms): 5 s on 16 vCPUs (AMD EPYC).", "DD-RSH-CAM relaxation, with a search for lower states, in our DFT code, 3 runs (54 atoms): 13 to 16 s each on one H200.", "r²SCAN single point, with a search for lower states, in our DFT code, 3 runs (54 atoms): 16 to 27 s each on 8 vCPUs (AMD EPYC).", "r²SCAN single point of a reference in our DFT code, 2 runs (2 to 12 atoms): 3 s each on 8 vCPUs (AMD EPYC)."]}